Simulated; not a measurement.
{"formula": "K3Ni(CO3)(PO4)", "space_group": "Pmmn", "property": "band gap", "method": {"name": "HSE06, without phonons or spin–orbit coupling", "program": "dft", "known_error": "In our tests on 44 magnetic insulators of 3d metals, HSE06 missed the measured gap, mostly an edge of absorption, by 0.7 eV on average, and was usually too wide."}, "notes": ["Whether the gap is direct is judged in the zone of the magnetic cell, which is twice as large as the crystal's primitive cell and folds its bands.", "Excitations within a partly filled d shell can absorb light far below this gap.", "The remaining notes are on the crystal's structure and ground state.", "r²SCAN+U can choose the wrong magnetic order, or give one to a crystal that really has none."], "structure": {"origin_choice": 2, "cell": {"a": 5.568, "b": 6.727, "c": 9.433}, "sites": [["K", "2a", 0.25, 0.25, 0.0685], ["K", "4e", 0.25, 0.5107, 0.7011], ["Ni", "2b", 0.25, 0.75, 0.3451], ["C", "2b", 0.25, 0.75, 0.0815], ["P", "2a", 0.25, 0.25, 0.4184], ["O", "2b", 0.25, 0.75, 0.9464], ["O", "4e", 0.25, 0.0645, 0.3217], ["O", "4f", 0.0229, 0.25, 0.5114], ["O", "4f", 0.552, 0.25, 0.8457]], "relaxed_in": "r²SCAN+U (U = 2.4 eV on Ni)", "starting_structure": "a calculated one from the Alexandria database"}, "values": {"band_gap_eV": 5.61, "gap_type": "indirect, but nearly direct", "least_direct_gap_eV": 5.63, "sizes_of_the_largest_moments_within_atomic_spheres_μB": {"Ni": 1.74}}, "ground_state": {"method": "r²SCAN+U", "program": "dft", "energy_above_hull_meV_per_atom": 0, "band_gap_eV": 4.35, "magnetic_order": "antiferromagnetic"}, "run_times": {"this_property": ["HSE06 single point with band energies (52 atoms, 8 k-points, bands at 5 k-points, spin-polarised): 67 s on 32 vCPUs (Intel Xeon)."]}}